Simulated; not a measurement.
{"formula": "V2O2(OH)3", "space_group": "Cm", "property": "orbital make-up of the electronic states", "method": {"name": "r²SCAN+U+rVV10 (U = 1 eV on V), with Löwdin's projections of the states", "program": "our DFT code", "known_error": "In our tests on eleven compounds of Cr to Ni, VASP's U, which acts on other orbitals than our DFT code's, gave the d states 1 to 9 points more of the valence edge, in one made the lowest empty state another band's, and moved the d states' centre up by up to 0.4 eV and the anion's p down by up to 0.6 in the five where those were compared, while another choice of orbitals often changes a share by 10 to 60% of itself."}, "notes": ["Our DFT code projects the states on free atoms' orbitals, made orthogonal by Löwdin's method, and our own script averages over energy, so counts and shares are approximate.", "A shell's centre is the mean energy of the middle 80% of its filled states, over all its element's atoms, and its marks are the means around their 10% and 90% points. Its count includes its share of the bonds, so a formally empty shell has one too.", "What a shell has below the lowest energy that is counted, as in the 2s bands of N, O and F, is left out, so its count can be short.", "Energies are from the valence-band top, and states are counted down to −12 eV. A shell may have gaps between its marks, so its centre is a mean and needn't be a level. Weight in a distant band can pull a mark far out, and the centre too.", "The U lowers the filled states of the shell that it acts on and raises the empty ones, so these figures depend on its size.", "The shares of the highest filled and the lowest empty state are means over any states that are degenerate with them. Those within 0.3 eV can differ, since a flatter band nearby can outweigh that state.", "The rest of the states lies in shells that aren't named, such as most elements' outer s, or in no orbital, as between the atoms. Most metals' empty p shells aren't projected on, so their neighbours' counts and shares take in part of that weight.", "The remaining notes are on the crystal's structure and ground state.", "In our tests on oxides, the gap in r²SCAN with a U missed measured ones by 0.5 eV on average, and was about as often too wide as too narrow.", "r²SCAN+U+rVV10 can choose the wrong magnetic order, or give one to a crystal that really has none."], "caution": "The crystal's structure or ground state is in some doubt; see the notes after the results.", "values": {"filled_shells": {"V 3d": {"electrons_per_atom": 3.0, "centre_eV": -2.95, "lower_mark_eV": -6.4, "upper_mark_eV": -0.2}, "O 2p": {"electrons_per_atom": 5.0, "centre_eV": -4.61, "lower_mark_eV": -7.8, "upper_mark_eV": -2.7}, "H 1s": {"electrons_per_atom": 0.3, "centre_eV": -7.92, "lower_mark_eV": -8.8, "upper_mark_eV": -5.5}}, "shares_within_0.3_eV_of_the_valence_band_top_percent": {"V 3d": 82, "O 2p": 17, "H 1s": 1, "the rest": 1}, "shares_within_0.3_eV_of_the_conduction_band_bottom_percent": {"V 3d": 76, "O 2p": 21, "H 1s": 1, "the rest": 2}, "shares_of_the_highest_filled_state_percent": {"V 3d": 80, "O 2p": 19, "the rest": 1}, "shares_of_the_lowest_empty_state_percent": {"V 3d": 87, "O 2p": 11, "H 1s": 1, "the rest": 2}}, "structure": {"cell": {"a": 12.123, "b": 2.996, "c": 4.757, "beta": 99.38}, "sites": [["V", "2a", 0, 0, 0], ["V", "2a", 0.2746, 0, 0.8092], ["O", "2a", 0.1286, 0, 0.9129], ["O", "2a", 0.437, 0, 0.7314], ["O", "2a", 0.5245, 0, 0.2831], ["O", "2a", 0.7321, 0, 0.5197], ["O", "2a", 0.8333, 0, 0.051], ["H", "2a", 0.4635, 0, 0.5402], ["H", "2a", 0.6049, 0, 0.3817], ["H", "2a", 0.7744, 0, 0.3575]], "relaxed_in": "r²SCAN+U+rVV10 (U = 1 eV on V)", "starting_structure": "a calculated one from the Materials Project"}, "ground_state": {"method": "r²SCAN+U+rVV10", "program": "our DFT code", "energy_above_hull_meV_per_atom": 6, "magnetic_order": "antiferromagnetic"}, "notes_on_the_results": {"notes": ["The remaining notes are on the crystal's structure and ground state.", "The electrons with a U may settle in several states, and this is the lowest that a search found in this cell."]}, "run_times": {"this_property": ["Our DFT code, r²SCAN+U+rVV10 single point with density of states (20 atoms, 5×5×5 k-mesh, 1,320-point k-mesh for the density of states, spin-polarised): 1.9 min on 16 vCPUs (Intel Xeon)."]}}